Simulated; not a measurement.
{"title": "On LiF(100), one Li atom takes 2 py", "sort": "ligand addition", "process": "A model of a step in thermal atomic layer etching. Materials and reagents are varied systematically, so this pair needn't be a known or workable etch.", "surface": "LiF(100). The reacting atom is one of the top Li atoms, chosen for its low coordination. It starts with 5 F as neighbours, of which no F is terminal.", "notation": "Each energy is that of its equation's right side less the left, so it's negative where energy is released. What isn't in square brackets is a gas. py is pyridine.", "series": [{"series": "On fluorides and fluorinated surfaces, a metal atom takes 2 py", "what_changes": "the surface", "here": "LiF(100)"}, {"series": "On LiF(100), one Li atom takes 2 of a neutral base", "what_changes": "the ligand", "here": "py"}, {"series": "On LiF(100), one Li atom takes one py after another", "what_changes": "their number", "here": 2}], "method": {"slab": "The slab was cut from the crystal, at r²SCAN+rVV10's lattice, as a stoichiometric and nonpolar one whose ending the learned potential PET-MAD chose. Both its sides were relaxed in r²SCAN+rVV10 before its lowest atoms were held. For this record DFT relaxed all but the 60 held atoms of the slab's 150 (Li₇₅F₇₅), in a periodic cell of 11.58 by 11.58 Å at 118° (1.18 nm²) that is 27.5 Å high.", "dft": "Plane-wave PAW DFT in our DFT code, with a cutoff of 570 eV (around which the plane waves fade out), the Γ point alone, Gaussian smearing of 0.02 eV and a dipole correction. Each gas is one molecule in a box, at the same cutoff. Structures were converged on r²SCAN+rVV10's own forces, to 0.03 eV/Å unless a doubt says otherwise, by our optimiser, in which a learned potential only chooses the next point. Each energy is then a single point with a search for lower electronic states, magnetic ones included. The values in HSE06-D3(BJ), rev-vdW-DF2, RPBE and ωB97M-V are such single points on r²SCAN+rVV10's structures, and not those methods' own minima or saddles. RPBE has no dispersion term, so can put a state that dispersion binds, as it does a large adsorbed molecule, far too high.", "search": "Each changed surface was searched with the potential PET-MAD-S 1.6, learned from r²SCAN without spin, with D3(BJ) added, in 144 to 480 relaxations from random starts, short hot dynamics, ligands placed anew and hops of anions. Only forms in which every ligand is whole and bonded to the reacting atom, and no other metal atom has moved by over 1.6 Å, were counted. Those counts include a deeper search, from new starts and with more moves of anions, for the surface without its Li atom and 1 F. The vacancy was also searched without the limit on moves, which gained 0.1 eV at most. Molecules' shapes and spins were searched with the learned potential OrbMol-v2. DFT relaxed the lowest one or few of each, and its own lowest is given. A lower form may exist.", "crystal": "The bulk crystal is LiF in the space group Fm-3m, relaxed in r²SCAN+rVV10, with a 9×9×9 mesh of k-points."}, "known_errors": ["This sort of step hasn't been checked against measurements on surfaces.", "A search with twice the effort and another seed led DFT to a form of one of the changed surfaces over 0.1 eV lower in 11 of 46 repeated cases (by up to 1.33 eV). Those repeats were made without any deeper search. On halides, slabs with 1.5 to 2.1 times the atoms changed 12 cases' energies by 0.076 eV on average (2.1% of their mean size), and by at most 0.22. VASP, on the same structures and where it found the same total moments, changed 26 cases' energies by 0.035 eV on average (1.3% of their mean size), and by at most 0.18. A finer k-mesh changed 24 cases' energies by 0.007 eV on average (0.2% of their mean size), and by at most 0.08.", "With two or more ligands on the atom, one search alone can miss a far lower form. ", "Molecules and crystals passed our check of the changes between like cases, against measured or tabulated enthalpies, which include the vibrations that these energies lack. r²SCAN+rVV10's mean errors, with their shares of the enthalpies' mean size, were 0.17 eV (5%) for 19 sublimations of halides, 0.10 eV (9%) for 13 gaseous dimers and adducts, 0.31 eV (33%) for 9 gas reactions that each exchange two to four F for Cl (half of it from InF₃ alone) and 0.33 eV (35%) for 4 reactions that form gaseous acetylacetonates. In the first two groups its values mostly lie above the enthalpies. On r²SCAN+rVV10's structures the four shares were 4, 8, 50 and 52% in HSE06-D3(BJ); 11, 10, 39 and 46% in rev-vdW-DF2; 43, 42, 41 and 53% in RPBE; 4, 5, 35 and 24% in ωB97M-V.", "Energies are electronic ones, extrapolated to no smearing, with no zero-point, thermal or entropy terms and no spin–orbit coupling. They hold for this slab and coverage, and the slab's size wasn't varied for this case.", "These are differences between minima. No barrier was calculated, nor any decomposition of the ligands, and each gas is the one written molecule, though some would condense or form larger ones."], "values": [{"quantity": "energy for the atom to leave as its plain halide", "definition": "[the starting surface] → [the surface without its Li atom and 1 F] + LiF", "eV": {"r²SCAN+rVV10": 4.18, "HSE06-D3(BJ)": 4.22, "rev-vdW-DF2": 3.79, "RPBE": 3.25, "ωB97M-V": 4.07}, "agreement": "The 4 methods with dispersion agree on the sign, and span 0.43 eV, or 10% of r²SCAN+rVV10's value. RPBE, without dispersion, has the same sign as r²SCAN+rVV10."}, {"quantity": "energy of the whole removal from this site", "definition": "[the starting surface] + 2 pyridine → [the surface without its Li atom and 1 F] + LiF(py)₂", "eV": {"r²SCAN+rVV10": 2.41, "HSE06-D3(BJ)": 2.43, "rev-vdW-DF2": 2.11, "RPBE": 1.81, "ωB97M-V": 2.33}, "agreement": "The 4 methods with dispersion agree on the sign, and span 0.32 eV, or 13% of r²SCAN+rVV10's value. RPBE, without dispersion, has the same sign as r²SCAN+rVV10."}, {"quantity": "energy of the whole removal from the bulk crystal", "definition": "[one Li atom's share of the bulk crystal] + 2 pyridine → LiF(py)₂", "eV": {"r²SCAN+rVV10": 1.25, "HSE06-D3(BJ)": 1.33, "rev-vdW-DF2": 1.05, "RPBE": 0.9, "ωB97M-V": 1.19}, "agreement": "The 4 methods with dispersion agree on the sign, and span 0.28 eV, or 22% of r²SCAN+rVV10's value. RPBE, without dispersion, has the same sign as r²SCAN+rVV10."}], "notes": ["In 144 relaxations, from the site as it was prepared, the potential found no minimum for the Li atom with 2 py on it, or for a state on the way to it. Most often a ligand was no longer bonded to the reacting atom. So the values that need it aren't given."], "states": {"about": "All of these are r²SCAN+rVV10's, unless a key names another method. An atom's number is its place in the cell, and a bonded neighbour is any atom within about 1.3 times the sum of the covalent radii. A slab's gap and edges are those of the whole thin slab at its k-points, surface states and underside included, so they aren't the material's own. Where a molecule has no bound empty level, its LUMO is a state of its box. The dipole is the whole cell's, and is positive where its positive end is on top. Numbers differ from state to state. Positions are those of the reacting atom, its ligands and their bonded neighbours, or of the atoms around a vacancy, with the vacuum along +z.", "each": [{"state": "the starting surface", "formula": "Li₇₅F₇₅", "bonded_neighbours_Å": {"Li52": "F110 1.95, F129 1.99, F124 1.99, F122 1.99, F123 1.99"}, "bonds_that_tie_it_to_the_surface_Å": {"Li52": [1.95, 1.99, 1.99, 1.99, 1.99]}, "bader_charges_e": {"Li52": 0.92}, "gap_eV": {"r²SCAN+rVV10": 7.77, "HSE06-D3(BJ)": 8.75}, "band_edges_from_the_vacuum_eV": {"r²SCAN+rVV10": {"highest_filled": -8.18, "lowest_empty": -0.41}, "HSE06-D3(BJ)": {"highest_filled": -9.27, "lowest_empty": -0.53}}, "dipole_e_Å": -0.02, "positions_Å": "Li52 5.80 5.79 13.93; F110 5.79 5.79 11.98; F122 6.81 7.50 13.99; F123 4.77 4.09 13.99; F124 7.50 4.77 13.99; F129 4.09 6.81 13.99"}, {"state": "the surface with 1 py on its Li atom", "formula": "Li₇₅C₅H₅NF₇₅", "other_starts_relaxed_by_dft_lie_higher_by_eV": [0.02], "bonded_neighbours_Å": {"Li52": "F122 2.02, F124 2.02, F129 2.03, F123 2.03, F110 2.17, N151 2.15"}, "bonds_that_tie_it_to_the_surface_Å": {"Li52": [2.02, 2.02, 2.03, 2.03, 2.17]}, "ligands'_bonds_to_metal_atoms_Å": ["py: N151–Li52 2.15"], "rise_from_its_starting_place_Å": 0.23, "bader_charges_e": {"Li52": 0.91, "N151": -1.28, "sum over the ligands": 0.01}, "gap_eV": {"r²SCAN+rVV10": 4.84, "HSE06-D3(BJ)": 5.94}, "dipole_e_Å": 0.52}, {"state": "pyridine", "formula": "C₅H₅N", "bader_charges_e": {"N1": -1.24}}, {"state": "the surface without its Li atom and 1 F", "formula": "Li₇₄F₇₄", "other_starts_relaxed_by_dft_lie_higher_by_eV": [0.29, 0.37], "bonded_neighbours_Å": {"F109": "Li59 1.89, Li22 1.92, Li50 1.93, Li53 1.93, Li51 1.97", "F123": "Li46 1.85, Li73 1.90, Li52 1.90, Li51 1.93", "F121": "Li57 1.85, Li74 1.89, Li73 1.93, Li50 1.95", "F122": "Li61 1.85, Li55 1.89, Li52 1.93, Li53 1.96", "Li59": "F92 1.85, F109 1.89, F112 1.97, F111 1.97, F113 2.01", "Li57": "F130 1.83, F121 1.85, F111 1.93, F126 1.95", "Li61": "F129 1.83, F122 1.85, F112 1.93, F127 1.94", "Li60": "F132 1.81, F127 1.90, F126 1.90, F113 1.91"}, "gap_eV": {"r²SCAN+rVV10": 7.39, "HSE06-D3(BJ)": 8.46}, "dipole_e_Å": -0.04, "positions_Å": "Li57 5.30 8.70 13.92; Li59 4.14 6.78 11.80; Li60 2.19 7.95 13.91; Li61 3.00 4.86 13.92; F109 5.76 5.81 11.91; F121 6.83 7.66 14.01; F122 4.63 3.99 14.01; F123 7.63 4.69 14.00"}, {"state": "LiF(py)₂", "formula": "LiC₁₀H₁₀N₂F", "other_starts_relaxed_by_dft_lie_higher_by_eV": [0.0], "bonded_neighbours_Å": {"Li1": "F2 1.67, N14 2.04, N3 2.04"}, "bader_charges_e": {"Li1": 0.9, "F2": -0.9, "N3": -1.33, "N14": -1.33}, "homo_lumo_gap_eV": {"r²SCAN+rVV10": 3.58, "HSE06-D3(BJ)": 5.04}, "positions_Å": "Li1 11.10 9.73 7.74; F2 11.21 9.15 6.19; N3 9.73 8.65 8.79; C4 9.21 8.61 10.02; C5 8.25 7.69 10.42; C6 7.80 6.76 9.49; C7 8.34 6.79 8.21; C8 9.30 7.74 7.90; H9 9.58 9.35 10.72; H10 7.86 7.71 11.43; H11 7.06 6.02 9.76; H12 8.02 6.08 7.45; H13 9.76 7.83 6.92; N14 12.38 11.30 7.99; C15 12.75 12.15 8.95; C16 13.70 13.14 8.77; C17 14.31 13.25 7.53; C18 13.94 12.37 6.52; C19 12.97 11.41 6.79; H20 12.25 12.03 9.91; H21 13.95 13.81 9.59; H22 15.05 14.01 7.35; H23 14.38 12.42 5.54; H24 12.63 10.68 6.06"}, {"state": "LiF", "formula": "LiF", "bonded_neighbours_Å": {"Li1": "F2 1.57"}, "bader_charges_e": {"Li1": 0.93, "F2": -0.93}}]}, "run_times": ["r²SCAN+rVV10 relaxation in our DFT code, with the learned potential PET-MAD choosing the steps, 9 runs (148 to 161 atoms): 31 to 317 s each on 16 vCPUs (AMD EPYC, Intel Xeon).", "r²SCAN+rVV10 single point in our DFT code, with a search for lower electronic states, 9 runs (148 to 161 atoms): 37 to 202 s each on 16 vCPUs (AMD EPYC, Intel Xeon).", "search for low forms with the learned potential PET-MAD and D3(BJ), 6 runs (148 to 161 atoms): 2,216 to 4,570 s each on 16 vCPUs (AMD EPYC).", "search for low forms with the learned potential PET-MAD and D3(BJ) (150 atoms): 2,398 s on 32 vCPUs (AMD EPYC).", "rev-vdW-DF2 single point in our DFT code, with a search for lower electronic states, 4 runs (148 to 161 atoms): 28 to 58 s each on 16 vCPUs (AMD EPYC, Intel Xeon).", "RPBE single point in our DFT code, with a search for lower electronic states, 4 runs (148 to 161 atoms): 17 to 29 s each on 16 vCPUs (AMD EPYC).", "HSE06-D3(BJ) single point in our DFT code, with a search for lower electronic states, 3 runs (148 to 150 atoms): 11 to 21 s each on one H200.", "ωB97M-V single point in our DFT code, with a search for lower electronic states, 3 runs (148 to 150 atoms): 18 to 25 s each on one H200.", "HSE06-D3(BJ) single point in our DFT code, with a search for lower electronic states (161 atoms): 34 s on one H100.", "ωB97M-V single point in our DFT code, with a search for lower electronic states (161 atoms): 23 s on one H100.", "search for a molecule's low forms with the learned potential OrbMol-v2, 3 runs (2 to 24 atoms): 13 to 103 s each on 8 vCPUs (AMD EPYC, Intel Xeon).", "r²SCAN+rVV10 relaxation of a molecule in our DFT code, with the learned potential OrbMol-v2 choosing the steps, 4 runs (2 to 24 atoms): 14 to 208 s each on 16 vCPUs (AMD EPYC, Intel Xeon).", "r²SCAN+rVV10 single point of a molecule in our DFT code, with a search for lower electronic states, 2 runs (2 to 11 atoms): 37 to 74 s each on 8 vCPUs (AMD EPYC).", "rev-vdW-DF2 single point of a molecule in our DFT code, with a search for lower electronic states, 2 runs (2 to 11 atoms): 20 to 30 s each on 8 vCPUs (AMD EPYC).", "RPBE single point of a molecule in our DFT code, with a search for lower electronic states, 2 runs (2 to 11 atoms): 9 to 16 s each on 8 vCPUs (AMD EPYC).", "HSE06-D3(BJ) single point of a molecule in our DFT code, with a search for lower electronic states, 2 runs (2 to 11 atoms): 18 to 37 s each on 8 vCPUs (AMD EPYC).", "ωB97M-V single point of a molecule in our DFT code, with a search for lower electronic states, 2 runs (2 to 11 atoms): 49 to 92 s each on 8 vCPUs (AMD EPYC).", "r²SCAN+rVV10 single point of a molecule in our DFT code, with a search for lower electronic states, 2 runs (24 atoms): 88 to 130 s each on 16 vCPUs (AMD EPYC, Intel Xeon).", "rev-vdW-DF2 single point of a molecule in our DFT code, with a search for lower electronic states (24 atoms): 118 s on 16 vCPUs (Intel Xeon).", "RPBE single point of a molecule in our DFT code, with a search for lower electronic states (24 atoms): 27 s on 16 vCPUs (Intel Xeon).", "HSE06-D3(BJ) single point of a molecule in our DFT code, with a search for lower electronic states (24 atoms): 84 s on 16 vCPUs (Intel Xeon).", "ωB97M-V single point of a molecule in our DFT code, with a search for lower electronic states (24 atoms): 158 s on 16 vCPUs (AMD EPYC).", "r²SCAN+rVV10 single point of the bulk crystal in our DFT code, with a search for lower electronic states (2 atoms): 3 s on 16 vCPUs (AMD EPYC).", "rev-vdW-DF2 single point of the bulk crystal in our DFT code, with a search for lower electronic states (2 atoms): 4 s on 16 vCPUs (AMD EPYC).", "RPBE single point of the bulk crystal in our DFT code, with a search for lower electronic states (2 atoms): 3 s on 16 vCPUs (AMD EPYC).", "HSE06-D3(BJ) single point of the bulk crystal in our DFT code, with a search for lower electronic states (2 atoms): 16 s on 16 vCPUs (AMD EPYC).", "ωB97M-V single point of the bulk crystal in our DFT code, with a search for lower electronic states (2 atoms): 17 s on one H200."]}